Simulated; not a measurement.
{"material": "CuAu(101) on C-ended WC(0001) (tungsten carbide structure)", "family": "metal films on conducting carbides and nitrides", "design": {"metal": "CuAu(101)", "substrate": "WC(0001):C"}, "interface": "CuAu(101) on C-ended WC(0001) (tungsten carbide structure)", "metal_structure": "L1₀", "model": "A clean film on a clean face, at 0 K. It is strained to a common cell with at least six of its atoms to a layer, and never to a smaller one or a multiple of that, even where the two lattices match, so it usually meets the face at many different sites. The work of adhesion is the work to part them, or twice the metal's surface energy if that is less. The contact angle follows from it by the Young–Dupré equation.", "method": "r²SCAN+rVV10 with PAW at 450 eV, in the DFT code. The learned potential PET-MAD searched for the face's reconstruction and the film's placing, and DFT relaxed the lowest that it found, with the ceramic's lower half held and the film's outer layers rigid. There is no dipole correction. Each material's crystal and surface energy, and an insulator's band edges, were calculated once beforehand, and aren't among this design's timed runs.", "check_against_measurements": {"summary": "The work of adhesion was compared with published wetting, mostly read at second hand (Samsonov 1980, Xiao 1996, Nicholas 1998, Frage 2002, and others). Nearly all is of liquid drops, whose works were divided by 0.78, the median ratio of the liquids' measured tensions to the calculated surface energies. Only six pairs on these crystals were scored, too few for a verdict. Changes between Ag, Cu, Co and Ni on TiN were 0.89 J/m² off, against 1.68 for predicting none. The one change of substrate was 2.7 J/m² off, against a single doubtful angle for Co on ZrN, so the least change is supported only for a change of metal. On TiN and TiC, Ag, Cu, Co and Sn came out 0.5 to 1.2 J/m² too high. Pairs that reacted in the laboratory or were disputed were left out, though some are allowed here, such as Co on TiC. The angle was not scored, and the height is unchecked. Those six are all on the rock salt structure. Two that were found later, Cu on Mo₂C and Ag on Ti₂SnC, were missed by 0.1 and 0.2 J/m². The second was calculated to wet fully, so its value is just twice silver's surface energy. The other structures are unchecked, as are films of Sb, Bi and compounds.", "properties": {"work of adhesion": {"bar": "missed, with an error in a change of 1.30 J/m² where at most 0.45 was allowed, on 4 independent changes where 8 were needed", "least_change_taken_as_resolved": "1.5 J/m²"}}}, "warnings": ["The film is perfectly ordered, and none of its elements is let gather at a face. Its contact angle is only formal."], "caution": "Some of these results are doubtful; see the notes after them.", "work_of_adhesion_J_per_m2": 2.81, "work_to_part_J_per_m2": 3.39, "work_to_part_before_sides_relax_J_per_m2": 4.29, "work_to_part_by_PET_MAD_J_per_m2": 3.33, "given_back_as_sides_relax_J_per_m2": {"film": 0.44, "ceramic": 0.45}, "contact_angle_degrees": 0, "metal_surface_energy_J_per_m2": 1.41, "ceramic_surface_energy_mean_of_both_faces_J_per_m2": 5.39, "first_layer_above_highest_ceramic_atom_angstrom": 1.58, "first_layer_to_nearest_ceramic_atom": {"Au–W": {"least_angstrom": 2.91, "mean_angstrom": 3.16, "film_atoms": 7, "film_atoms_near_the_least": 3, "near_means_within_angstrom": 0.35}, "Au–C": {"least_angstrom": 2.19, "mean_angstrom": 2.24, "film_atoms": 7, "film_atoms_near_the_least": 7, "near_means_within_angstrom": 0.35}, "Cu–W": {"least_angstrom": 2.6, "mean_angstrom": 2.74, "film_atoms": 7, "film_atoms_near_the_least": 7, "near_means_within_angstrom": 0.35}, "Cu–C": {"least_angstrom": 1.93, "mean_angstrom": 1.99, "film_atoms": 7, "film_atoms_near_the_least": 7, "near_means_within_angstrom": 0.35}}, "in_the_top_angstrom_of_a_cell_of_the_bare_face": "1 C", "area_angstrom2": 87.8, "film_principal_strains": [0.0338, -0.0599], "angle_as_laid_between_film_shortest_in_plane_bond_and_face_shortest_repeat_degrees": 23.4, "k_mesh": [5, 2, 1], "crystals": ["CuAu is indexed in P4/mmm, with a = 2.845 Å, c = 3.533 Å, as DFT relaxed it. It started from the Crystallography Open Database's entry 9004223, which PET-MAD relaxed first."], "structure_relaxed_by_PET_MAD": {"cell_angstrom": [[-0.0, 5.035, 0.0], [-17.44, 0.0, 0.0], [0.0, 0.0, 26.516]], "elements": ["W", "W", "W", "W", "W", "W", "W", "W", "W", "W", "W", "W", "C", "C", "C", "C", "C", "C", "C", "C", "C", "C", "C", "C", "W", "W", "W", "W", "W", "W", "W", "W", "W", "W", "W", "W", "C", "C", "C", "C", "C", "C", "C", "C", "C", "C", "C", "C", "W", "W", "W", "W", "W", "W", "W", "W", "W", "W", "W", "W", "C", "C", "C", "C", "C", "C", "C", "C", "C", "C", "C", "C", "Cu", "Cu", "Cu", "Cu", "Cu", "Cu", "Cu", "Au", "Au", "Au", "Au", "Au", "Au", "Au", "Cu", "Cu", "Cu", "Cu", "Cu", "Cu", "Cu", "Au", "Au", "Au", "Au", "Au", "Au", "Au", "Cu", "Cu", "Cu", "Cu", "Cu", "Cu", "Cu", "Au", "Au", "Au", "Au", "Au", "Au", "Au", "Cu", "Cu", "Cu", "Cu", "Cu", "Cu", "Cu", "Au", "Au", "Au", "Au", "Au", "Au", "Au"], "positions_angstrom": [[-14.534, 5.034, 5.5], [-15.987, 2.517, 5.5], [-11.627, 5.034, 5.5], [-13.08, 2.517, 5.5], [-8.72, 5.034, 5.5], [-10.174, 2.517, 5.5], [-5.814, 5.034, 5.5], [-7.267, 2.517, 5.5], [-2.907, 5.034, 5.5], [-4.36, 2.517, 5.5], [-0.0, 5.034, 5.5], [-1.454, 2.517, 5.5], [-14.534, 1.678, 6.859], [-15.987, 4.195, 6.859], [-11.627, 1.678, 6.859], [-13.08, 4.195, 6.859], [-8.72, 1.678, 6.859], [-10.174, 4.195, 6.859], [-5.814, 1.678, 6.859], [-7.267, 4.195, 6.859], [-2.907, 1.678, 6.859], [-4.36, 4.195, 6.859], [-0.0, 1.678, 6.859], [-1.454, 4.195, 6.859], [-14.533, 0.0, 8.296], [-15.987, 2.517, 8.296], [-11.627, 0.0, 8.296], [-13.08, 2.517, 8.296], [-8.72, 0.0, 8.296], [-10.173, 2.517, 8.296], [-5.813, 0.0, 8.296], [-7.267, 2.517, 8.296], [-2.907, 0.0, 8.296], [-4.36, 2.517, 8.296], [0.0, 0.0, 8.296], [-1.453, 2.517, 8.296], [-14.528, 1.685, 9.679], [-15.982, 4.197, 9.67], [-11.628, 1.675, 9.684], [-13.077, 4.198, 9.684], [-8.725, 1.672, 9.68], [-10.179, 4.194, 9.686], [-5.813, 1.678, 9.676], [-7.265, 4.199, 9.669], [-2.902, 1.682, 9.669], [-4.358, 4.192, 9.673], [0.003, 1.683, 9.674], [-1.453, 4.198, 9.672], [-14.541, 5.042, 11.166], [-15.982, 2.532, 11.197], [-11.625, 5.027, 11.199], [-13.082, 2.52, 11.198], [-8.722, 5.031, 11.189], [-10.176, 2.503, 11.188], [-5.798, 5.039, 11.159], [-7.253, 2.507, 11.179], [-2.894, 5.04, 11.183], [-4.352, 2.517, 11.193], [0.008, 5.04, 11.185], [-1.446, 2.529, 11.158], [-14.532, 1.682, 12.43], [-15.98, 4.215, 12.408], [-11.622, 1.669, 12.405], [-13.108, 4.21, 12.431], [-8.709, 1.655, 12.41], [-10.19, 4.164, 12.47], [-5.817, 1.678, 12.443], [-7.211, 4.215, 12.369], [-2.877, 1.692, 12.406], [-4.338, 4.192, 12.41], [0.004, 1.689, 12.418], [-1.439, 4.21, 12.425], [-6.064, 4.97, 13.756], [-21.181, 6.361, 14.092], [-8.516, 8.621, 13.618], [-14.277, 5.218, 13.779], [-10.744, 7.628, 13.903], [-16.321, 4.106, 14.292], [-18.943, 7.505, 13.716], [-8.687, 6.074, 14.486], [-6.228, 7.418, 14.508], [-11.5, 5.09, 14.175], [-16.472, 6.675, 14.394], [-13.456, 7.746, 14.22], [-18.775, 4.942, 14.494], [-21.299, 3.842, 14.518], [-7.513, 6.721, 16.717], [-22.477, 8.141, 16.721], [-10.032, 5.229, 16.567], [-14.911, 7.354, 16.466], [-12.419, 8.824, 16.415], [-17.448, 5.834, 16.627], [-19.982, 4.474, 16.716], [-7.5, 4.197, 16.31], [-22.443, 5.614, 16.456], [-9.968, 7.763, 16.457], [-14.888, 4.83, 16.428], [-12.451, 6.3, 16.519], [-17.398, 8.346, 16.578], [-19.893, 6.986, 16.377], [-6.036, 4.476, 18.8], [-20.985, 5.914, 18.8], [-8.528, 8.072, 18.8], [-13.511, 5.195, 18.8], [-11.019, 6.634, 18.8], [-16.002, 8.791, 18.8], [-18.494, 7.353, 18.8], [-8.528, 5.555, 18.8], [-6.037, 6.993, 18.8], [-11.02, 4.116, 18.8], [-16.002, 6.274, 18.8], [-13.511, 7.712, 18.8], [-18.494, 4.836, 18.8], [-20.985, 8.432, 18.8], [-7.017, 5.891, 21.016], [-21.965, 7.329, 21.016], [-9.508, 4.452, 21.016], [-14.491, 6.61, 21.016], [-12.0, 8.049, 21.016], [-16.982, 5.172, 21.016], [-19.474, 8.768, 21.016], [-7.017, 8.408, 21.016], [-21.966, 4.812, 21.016], [-9.508, 6.97, 21.016], [-14.491, 4.093, 21.016], [-12.0, 5.531, 21.016], [-16.983, 7.689, 21.016], [-19.474, 6.25, 21.016]]}, "structure_relaxed_by_DFT": {"cell_angstrom": [[-0.0, 5.035, 0.0], [-17.44, 0.0, 0.0], [0.0, 0.0, 26.516]], "elements": ["W", "W", "W", "W", "W", "W", "W", "W", "W", "W", "W", "W", "C", "C", "C", "C", "C", "C", "C", "C", "C", "C", "C", "C", "W", "W", "W", "W", "W", "W", "W", "W", "W", "W", "W", "W", "C", "C", "C", "C", "C", "C", "C", "C", "C", "C", "C", "C", "W", "W", "W", "W", "W", "W", "W", "W", "W", "W", "W", "W", "C", "C", "C", "C", "C", "C", "C", "C", "C", "C", "C", "C", "Cu", "Cu", "Cu", "Cu", "Cu", "Cu", "Cu", "Au", "Au", "Au", "Au", "Au", "Au", "Au", "Cu", "Cu", "Cu", "Cu", "Cu", "Cu", "Cu", "Au", "Au", "Au", "Au", "Au", "Au", "Au", "Cu", "Cu", "Cu", "Cu", "Cu", "Cu", "Cu", "Au", "Au", "Au", "Au", "Au", "Au", "Au", "Cu", "Cu", "Cu", "Cu", "Cu", "Cu", "Cu", "Au", "Au", "Au", "Au", "Au", "Au", "Au"], "positions_angstrom": [[-14.534, 5.034, 5.5], [-15.987, 2.517, 5.5], [-11.627, 5.034, 5.5], [-13.08, 2.517, 5.5], [-8.72, 5.034, 5.5], [-10.174, 2.517, 5.5], [-5.814, 5.034, 5.5], [-7.267, 2.517, 5.5], [-2.907, 5.034, 5.5], [-4.36, 2.517, 5.5], [-0.0, 5.034, 5.5], [-1.454, 2.517, 5.5], [-14.534, 1.678, 6.859], [-15.987, 4.195, 6.859], [-11.627, 1.678, 6.859], [-13.08, 4.195, 6.859], [-8.72, 1.678, 6.859], [-10.174, 4.195, 6.859], [-5.814, 1.678, 6.859], [-7.267, 4.195, 6.859], [-2.907, 1.678, 6.859], [-4.36, 4.195, 6.859], [-0.0, 1.678, 6.859], [-1.454, 4.195, 6.859], [-14.533, 0.0, 8.296], [-15.987, 2.517, 8.296], [-11.627, 0.0, 8.296], [-13.08, 2.517, 8.296], [-8.72, 0.0, 8.296], [-10.173, 2.517, 8.296], [-5.813, 0.0, 8.296], [-7.267, 2.517, 8.296], [-2.907, 0.0, 8.296], [-4.36, 2.517, 8.296], [0.0, 0.0, 8.296], [-1.453, 2.517, 8.296], [-14.535, 1.685, 9.665], [-15.985, 4.195, 9.663], [-11.633, 1.676, 9.669], [-13.077, 4.195, 9.665], [-8.728, 1.673, 9.669], [-10.179, 4.192, 9.669], [-5.812, 1.674, 9.673], [-7.272, 4.193, 9.669], [-2.904, 1.679, 9.67], [-4.356, 4.193, 9.676], [0.003, 1.68, 9.669], [-1.453, 4.203, 9.674], [-14.529, 5.046, 11.126], [-15.98, 2.534, 11.165], [-11.639, 5.025, 11.164], [-13.093, 2.521, 11.16], [-8.744, 5.021, 11.16], [-10.194, 2.506, 11.146], [-5.809, 5.027, 11.149], [-7.276, 2.499, 11.149], [-2.887, 5.042, 11.168], [-4.349, 2.517, 11.166], [0.017, 5.046, 11.168], [-1.427, 2.541, 11.146], [-14.544, 1.669, 12.383], [-15.939, 4.238, 12.367], [-11.654, 1.67, 12.343], [-13.123, 4.215, 12.387], [-8.744, 1.655, 12.36], [-10.223, 4.156, 12.411], [-5.821, 1.673, 12.368], [-7.246, 4.195, 12.317], [-2.809, 1.734, 12.371], [-4.343, 4.192, 12.374], [0.011, 1.694, 12.388], [-1.4, 4.218, 12.405], [-6.311, 4.721, 13.923], [-21.66, 5.961, 13.474], [-8.585, 8.428, 13.498], [-14.468, 5.072, 13.726], [-10.777, 7.575, 13.844], [-16.982, 4.841, 13.877], [-18.856, 7.562, 13.756], [-8.896, 5.806, 14.36], [-6.493, 7.22, 14.4], [-11.653, 4.998, 14.073], [-16.147, 7.336, 14.087], [-13.374, 7.63, 14.104], [-19.378, 5.094, 14.37], [-21.457, 3.364, 14.387], [-7.736, 6.507, 16.565], [-22.738, 7.959, 16.581], [-10.301, 4.988, 16.409], [-15.182, 7.246, 16.442], [-12.669, 8.645, 16.36], [-17.587, 5.881, 16.281], [-20.271, 4.336, 16.592], [-7.758, 3.981, 16.212], [-22.642, 5.423, 16.226], [-10.202, 7.511, 16.341], [-15.195, 4.707, 16.167], [-12.731, 6.108, 16.355], [-17.715, 8.384, 16.19], [-20.126, 6.854, 16.329], [-6.233, 4.223, 18.614], [-21.181, 5.662, 18.614], [-8.724, 7.819, 18.614], [-13.707, 4.942, 18.614], [-11.216, 6.381, 18.614], [-16.198, 8.538, 18.614], [-18.69, 7.1, 18.614], [-8.724, 5.302, 18.614], [-6.233, 6.74, 18.614], [-11.216, 3.864, 18.614], [-16.198, 6.021, 18.614], [-13.707, 7.46, 18.614], [-18.69, 4.583, 18.614], [-21.181, 8.179, 18.614], [-7.213, 5.638, 20.83], [-22.162, 7.076, 20.83], [-9.704, 4.2, 20.83], [-14.687, 6.357, 20.83], [-12.196, 7.796, 20.83], [-17.179, 4.919, 20.83], [-19.67, 8.515, 20.83], [-7.213, 8.155, 20.83], [-22.162, 4.559, 20.83], [-9.704, 6.717, 20.83], [-14.687, 3.84, 20.83], [-12.196, 5.278, 20.83], [-17.179, 7.436, 20.83], [-19.67, 5.998, 20.83]]}, "work_of_adhesion_is_capped": "The calculated work to part is larger than the metal's own work of cohesion, so the work of adhesion is the latter. The work to part is the interface's, and a margin of under about 0.1 J/m² doesn't settle which would break first.", "notes_on_the_results": {"warnings": ["The first layer's atoms have moved sideways against one another by 0.6 Å in rms, so that layer has turned or rearranged under the rest of the film, and the results are for that structure. In PET-MAD this placing takes 3.33 J/m² to part, against a median of 3.33 for all 16."]}, "run_times": ["search of a film's placings with PET-MAD (128 atoms): 114 s on 16 vCPUs (Intel Xeon).", "r²SCAN+rVV10 relaxation of a slab, 5 runs (56 to 128 atoms): 71 to 2,781 s each on 16 vCPUs (AMD EPYC, Intel Xeon)."]}